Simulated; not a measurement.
{"fragment": "MoCp(NO)", "formula": "MoC5H5NO", "abbreviations": {"Cp": "cyclopentadienyl, C5H5"}, "face": "Mo(321)", "about": "Part of a network of reactions for the thermal atomic layer deposition of Mo on itself. The slab was cut from the crystal at rev-vdW-DF2's lattice (a = 3.149 Å), and is 8.2 Å thick, with its lowest 45% of atoms held. It has narrow (110) terraces, between close-packed steps. In rev-vdW-DF2's tests of this slab with Cl, CO and an adatom, a finer k-mesh than the energies' moved an energy of adsorption by up to 0.02 eV (0.9%), a wider cell (where the site was the same) by 0.010 eV (0.5%), and more held layers by 0.007 eV (0.4%), where the percentages are of those energies' mean size.", "method": "Plane-wave PAW DFT. rev-vdW-DF2 made the structures and vibrations, from starts that learned potentials proposed, and r²SCAN+rVV10, optB88-vdW and RPBE are single points on those structures. optB88-vdW is close kin to rev-vdW-DF2, so their agreement shows little, and RPBE has no dispersion, so it binds large fragments too weakly. A star marks what is adsorbed. Each fragment is alone in its cell on a clean face, where a film that grows is crowded and rough. Energies are electronic, with no zero-point energy unless they say so. The slab is Mo66, with its lowest 30 atoms held, in a cell of 1.11 nm² by 25 Å, with a dipole correction. Its k-mesh is 2×2 shifted for structures and 3×3 for energies, which are extrapolated from a Gaussian smearing of 0.2 eV. Each energy had a search for lower electronic states. rev-vdW-DF2's also tested for a magnet, and the other methods have spin only where it found one. Free molecules and solids were relaxed in rev-vdW-DF2 too, in cells and meshes of their own, and each method has one cutoff for them and the slab. Atoms count as bonded within 1.22 times the sum of their covalent radii plus 0.1 Å, and hollows of different stacking aren't told apart. Wavenumbers are with the slab held still, so by the reduced mass the stretch of a bond to one of its atoms is too low, by up to about half where that atom is much the lighter.", "search": "The learned potential PET-MAD relaxed 112 starts, which were made by docking it at random sites. It then tried 96 changes to the lowest. Another learned potential relaxed 144 more starts. DFT relaxed 6 of the proposed structures. Its state came from none of those searches' starts, but from a second search or a saddle's descent.", "known_errors": ["Against 9 binding energies of H, O and small molecules on Ru, Rh and Ir, derived from measurements, the mean absolute error was 0.33 eV (29% of the mean size) in rev-vdW-DF2, 0.49 (43%) in r²SCAN+rVV10, 0.33 (29%) in optB88-vdW and 0.29 (25%) in RPBE. In rev-vdW-DF2, all of them were too strong. RPBE's error is mostly that of NH₃ and two alkanes, which it binds too weakly or not at all. In rev-vdW-DF2, 7 differences between them of over 0.2 eV (0.61 on average) were 25% off, and 100% had the right sign. So rev-vdW-DF2 missed our pass mark (0.2 eV and 25%, with differences under 50% off and 85% right in sign). Trends between faces are barely tested. No measured case had a halogen, a precursor or a large ligand, or was on Mo or a compound.", "In all 26 whole reactions that were checked against tabulated enthalpies (of metal halides, carbonyls and RuO₄), all four methods put the way from the gaseous precursor to the film too far uphill, by a mean 1.6 to 1.9 eV a molecule (47% to 57% of the mean size). Their spread doesn't show this error, and how it's shared among the steps is unknown.", "A random 75 early fragments were searched again, about three times as hard and from another seed. In rev-vdW-DF2 that found a state over 0.1 eV lower (3% of a mean formation energy) in 6 of them, by at most 0.8 eV. The larger ones among them had had about 50 to 65 starts on PET-MAD, where later ones have 112."], "first_starts_that_became_something_else_on_PET-MAD": {"MoCpN* + O*": 25, "Mo(cyclo[CCHCHCHCH])(NO)* + H*": 4, "MoOCpN*": 2, "MoH(cyclo[CCHCHCHCH])(NO)*": 2, "others": 1}, "formation_energy_eV": {"reaction": "Mo(solid) + 5 CH4(g) + NH3(g) + H2O(g) → MoCp(NO)* + 10 H2(g)", "rev-vdW-DF2": 4.21, "r²SCAN+rVV10": 4.87, "optB88-vdW": 4.37, "RPBE": 7.02, "range": "2.81 eV, 55% of their mean size (0.66 eV without RPBE)", "signs": "agree"}, "in_rev-vdW-DF2": {"bonded": "Mo to 6 Mo; C to 1 Mo (×2); C to 3 Mo; H to 1 Mo; C to 2 Mo (×2); N to 3 Mo; O to 1 Mo", "bonds_to_the_slab_Å": {"Mo1–Mo(s)": [2.49, 2.71, 2.74, 2.89, 3.01, 3.01], "C2–Mo(s)": [2.44], "C4–Mo(s)": [2.35], "C6–Mo(s)": [2.33, 2.41, 2.48], "H7–Mo(s)": [2.08], "C8–Mo(s)": [2.24, 2.46], "C10–Mo(s)": [2.31, 2.44], "N12–Mo(s)": [2.07, 2.17, 2.29], "O13–Mo(s)": [2.0]}, "own_bonds_Å": {"Mo1–C2": 2.21, "Mo1–C4": 2.33, "C2–C4": 1.51, "C4–C6": 1.52, "C6–H7": 1.14, "C6–C8": 1.5, "C2–C10": 1.5, "C8–C10": 1.48, "Mo1–N12": 2.07, "N12–O13": 1.42}, "bader_charge_e": -2.34, "bader_charges_e": {"Mo1": 0.6, "C2": -0.32, "C4": -0.34, "C6": -0.39, "C8": -0.3, "C10": -0.31, "N12": -0.78, "O13": -0.64}, "work_function_eV": {"clean": 4.45, "with_it": 4.13}, "d_band_centre_of_the_bonded_atoms_when_clean_eV": -0.19, "largest_move_of_a_slab_atom_Å": 0.23, "wavenumbers_cm-1": "126 142 152 189 204 225 242 286 308 348 357 360 464 465 477 517 696 713 746 757 807 819 859 873 898 912 980 1027 1049 1105 1184 1188 1237 1248 2473 2903 2921 2971 2998", "poses_and_their_eV_above_it_on_the_structures_mesh": [["Mo to 6 Mo; C to 1 Mo (×2); C to 3 Mo; H to 1 Mo; C to 2 Mo (×2); N to 3 Mo; O to 1 Mo", 0.0], ["Mo to 6 Mo; C to 1 Mo; N to 3 Mo; O to 1 Mo", 0.06], ["Mo to 6 Mo; N to 2 Mo; O to 2 Mo", 0.12], ["Mo to 6 Mo; N to 3 Mo; O to 1 Mo", 0.14], ["Mo to 6 Mo; C to 1 Mo (×2); N to 2 Mo; O to 2 Mo", 0.4]], "structure_Å": "Mo1 0.00 0.00 0.78; C2 -1.75 0.84 1.85; H3 -1.48 0.30 2.78; C4 -0.90 2.04 1.47; H5 -0.29 2.47 2.28; C6 -1.88 3.00 0.81; H7 -1.79 4.06 1.24; C8 -3.27 2.50 1.09; H9 -3.95 3.28 1.47; C10 -3.20 1.18 1.74; H11 -3.82 0.97 2.63; N12 0.78 -1.91 0.72; O13 1.41 -2.79 1.64; Mo(s) -0.92 0.33 -1.51; Mo(s) 1.17 -1.53 -1.38; Mo(s) 2.10 0.92 -0.72; Mo(s) 0.07 2.69 -0.56; Mo(s) -2.90 -0.42 0.11; Mo(s) -1.12 -2.35 0.03; Mo(s) -2.88 2.28 -1.33; Mo(s) -1.83 4.75 -0.73; Mo(s) -4.95 1.44 0.06; Mo(s) 1.22 -4.09 0.13"}, "doubts": ["Some of these results are doubtful; see the notes after them."], "notes_on_the_results": {"doubts": ["In DFT 1 of its 6 starts didn't stay whole, and the lowest of those became MoCpN* + O*, so this minimum may be a high and short-lived one, whose energy is no guide to how strongly the face binds it."]}, "run_times": ["a search for a fragment's poses with the learned potential PET-MAD (79 atoms): 927 s on 16 vCPUs (AMD EPYC).", "relaxations with a learned potential, and not DFT (79 atoms): 28 s on one shared H100.", "rev-vdW-DF2 relaxation of a slab, 7 runs (66 to 79 atoms): 29 to 1,202 s each on 16 vCPUs (AMD EPYC, Intel Xeon).", "rev-vdW-DF2 single point on a slab, with a search for lower electronic states, 4 runs (66 to 79 atoms): 16 to 505 s each on 16 vCPUs (AMD EPYC, Intel Xeon).", "r²SCAN+rVV10 single point on a slab, with a search for lower electronic states, 2 runs (66 to 79 atoms): 117 to 185 s each on 16 vCPUs (AMD EPYC).", "optB88-vdW single point on a slab, with a search for lower electronic states, 2 runs (66 to 79 atoms): 36 to 69 s each on 16 vCPUs (AMD EPYC).", "RPBE single point on a slab, with a search for lower electronic states, 2 runs (66 to 79 atoms): 34 to 58 s each on 16 vCPUs (AMD EPYC, Intel Xeon).", "rev-vdW-DF2 force constants of an adsorbate by finite differences in the DFT code, 3 runs (79 atoms): 437 to 1,157 s each on 16 vCPUs (AMD EPYC, Intel Xeon)."]}